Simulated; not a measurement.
{"conductor": "CoSi2 (fluorite)", "grain_boundary": "asymmetric 48.6° boundary (2 -5 0)/(-14 -1 8) (Σ87)", "series": ["Asymmetric high-angle grain boundaries in CoSi2 (fluorite)", "The asymmetric 48.6° boundary (2 -5 0)/(-14 -1 8) (Σ87) in cubic conductors"], "method_of_the_energies": "Plane-wave PAW DFT in our DFT code, at 0 K, without vibrations or spin–orbit coupling. The periodic cell has 570 atoms, and two boundaries about 16 Å apart, which an inversion makes alike. r²SCAN relaxed its atoms (to 0.015 eV/Å, on a coarser mesh, and without the program's test for saddles) and its third vector. The energies are single points on a mesh of 12 k-points in the whole zone, in a single layer along the normal, with a Gaussian smearing of 0.15 eV extrapolated to none, and with the search for lower electronic states on. Those in PBEsol and RPBE are on r²SCAN's structures, scaled evenly to each method's own bulk volume. The plane waves fade out smoothly around 510 eV in r²SCAN, 450 eV in PBEsol and 450 eV in RPBE. The boundary's energy is the excess over the perfect crystal, on the same k-points in the plane, so that much of their error cancels.", "method_of_the_resistance": "Landauer transmission at zero bias between two semi-infinite perfect crystals, from plane-wave PAW DFT in our DFT code, in r²SCAN, PBEsol and LAK (the meta-GGA of Lebeda, Aschebrock and Kümmel), all on one structure. The junction's potential comes from a slab of 835 atoms, with about 15 Å or more of each crystal, k-points that span 38 Å or more, a Gaussian smearing of 0.1 eV and no search for lower electronic states. Each crystal's potential comes from a bulk run of its own. The plane waves fade out smoothly around 510 eV in r²SCAN, 390 eV in PBEsol and 570 eV in LAK. The conductance per area, G, is averaged over the electrons' energies at 300 K, with the atoms at rest, and is summed over 34 inequivalent k-points in r²SCAN, on a fixed mesh of 8×8. With G₁ and G₂ the perfect crystals' ballistic conductances, the specific resistance is 1/G − (1/G₁ + 1/G₂)/2, a formula that takes the arriving electrons' directions to be randomised. 1 fΩ m² is 10⁻¹⁵ Ω m². The junction is one boundary of the periodic cell, cut midway to the next on each side, and not relaxed again. The program's second, refined self-consistent run was left out.", "structure_found_by": "Learned potentials only proposed the structures. 4 independent searches, and one more from their best, made 3,843 trials on the learned PET-MAD-XS, many with annealing, that varied the grains' slide and the boundary's number of atoms, and exchanged unlike atoms, at the crystal's own composition. The learned PET-MAD ranked the best, and another learned potential annealed the lowest again. r²SCAN relaxed 33 candidates, and this is the lowest that ended soundly, as the relaxation's mesh ranked them. No larger repeat was tried, and the search kept the boundary to a layer about 10 Å thick.", "tests": "These tests began from our usual meshes, which have a single layer of k-points along the normal. We tested one randomly drawn high-angle boundary in each of nine conductors, in r²SCAN. Grains about 1.7 times as thick changed the energy by at most 3%. Outside MoSi2, they changed the resistance by 4% in Cu and by under 2% in the rest. In six, 18 Å of each crystal in place of 11, and a finer sum over k-points, each changed the resistance by under 1%. MoSi2's changed by 7% with a longer slab and by 2% with a finer sum. Searches twice as long, from other seeds, changed the energy by at most 1.9% for eight boundaries in elemental metals and eight in compounds, but two of their resistances by 5 and 9%. For one boundary each in CoAl, RhAl, IrAl, NiSi and NiSi2, 22 Å of each crystal in place of 15 changed the resistance by at most 0.4%, though a crystal's potential had strayed by up to 0.5 eV. On 15 ordered grain boundaries in 11 conductors, 25 Å of each crystal in the slab changed the resistance by at most 0.5%. As a second code, SIESTA with TBtrans repeated 21 of our smaller general boundaries and faults in PBEsol, on the same structures and by the same formula. Of those, 9 had guests, and all were drawn at random. Our DFT code's whole resistance differed from SIESTA's by a median 0.9%, and by at most 19%.", "lab_check": "We found no usable measurement of the resistance of a boundary or fault in such a compound. On elemental metals' clean boundaries this method missed its lab check, as in earlier studies, since real polycrystals resisted up to several times as much. These energies haven't been compared with measurements.", "geometry": {"chosen": "At random, from the boundaries with unlike planes on the two sides that fit a small periodic cell, are turned by over 15° and lie over 10° from a symmetric one, leaving out those near Σ3 to Σ11. It stands for a general boundary, but isn't a draw from a real film's.", "lower grain": {"plane": "(2 -5 0)", "along_x": "[0 0 -1]"}, "upper grain": {"plane": "(-14 -1 8)", "along_x": "[-1 -2 -2]"}, "disorientation_deg": 48.6, "that_smallest_equivalent_rotation's_axis_from_the_boundary's_normal_deg": 45, "sigma": 87, "largest_strain_of_either_grain_in_the_plane_percent": 0.0, "r²SCAN_lattice_constants_A": [5.316, 5.316, 5.316]}, "doubts": ["Some of these results are doubtful; see the notes after them."], "energy_J_m2": {"r²SCAN": 1.45, "PBEsol": 1.32, "RPBE": 1.17}, "resistance": {"r²SCAN": {"specific_resistance_fOhm_m2": 2.77, "conductance_per_fOhm_m2": 0.2484, "perfect_crystal's_ballistic_conductance_per_fOhm_m2": {"lower grain": 0.792, "upper grain": 0.806}, "percent_of_channels_reflected": {"lower grain": 68.6, "upper grain": 69.2}, "percent_that_must_reflect_for_want_of_a_channel_at_the_same_wavevector_of_this_cell": {"lower grain": 2.0, "upper grain": 4.0}, "change_in_the_resistance_on_every_other_k_point_percent": 0.6}, "PBEsol": {"specific_resistance_fOhm_m2": 2.62, "conductance_per_fOhm_m2": 0.259, "perfect_crystal's_ballistic_conductance_per_fOhm_m2": {"lower grain": 0.804, "upper grain": 0.812}, "percent_of_channels_reflected": {"lower grain": 67.8, "upper grain": 68.1}, "percent_that_must_reflect_for_want_of_a_channel_at_the_same_wavevector_of_this_cell": {"lower grain": 3.0, "upper grain": 4.0}, "change_in_the_resistance_on_every_other_k_point_percent": 0.6}, "LAK": {"specific_resistance_fOhm_m2": 2.91, "conductance_per_fOhm_m2": 0.2395, "perfect_crystal's_ballistic_conductance_per_fOhm_m2": {"lower grain": 0.784, "upper grain": 0.799}, "percent_of_channels_reflected": {"lower grain": 69.5, "upper grain": 70.0}, "percent_that_must_reflect_for_want_of_a_channel_at_the_same_wavevector_of_this_cell": {"lower grain": 2.0, "upper grain": 4.0}, "change_in_the_resistance_on_every_other_k_point_percent": 0.5}}, "its_range_across_methods_as_percent_of_their_mean": 10.4, "resistivity_that_one_such_boundary_across_a_line_every_10_nm_would_add_uOhm_cm": {"r²SCAN": 27.7, "PBEsol": 26.2, "LAK": 29.1}, "resistance_over_that_of_a_wall_that_scatters_every_electron_at_random": {"r²SCAN": 2.2, "PBEsol": 2.1, "LAK": 2.3}, "copper_by_the_same_methods": {"of": "the same boundary", "specific_resistance_fOhm_m2": {"r²SCAN": 0.212, "PBEsol": 0.211, "LAK": 0.219}, "this_one's_over_that": {"r²SCAN": 13, "PBEsol": 12, "LAK": 13}}, "another_form_of_this_boundary": {"about": "In r²SCAN, the highest form on which one of the searches ended, as the relaxation's mesh ranked them.", "energy_J_m2": 1.56, "specific_resistance_fOhm_m2": 2.56}, "the_boundary": {"about": "In r²SCAN, against the perfect crystal with as many atoms. An atom is disturbed if its dozen or so nearest neighbours lie, as a root mean square, over 0.23 Å from their places on either side, where one of the wrong element counts as missing.", "repeat's_area_A2": 228.2, "excess_volume_A3_per_A2": 0.15, "disturbed_atoms_per_nm2": 59.1, "thickness_of_their_layer_A": 9.0, "change_in_pairs_within_2.48_A_per_nm2": {"Si–Si": 11.4, "Si–Co": -18.8, "Co–Co": 0.0}, "shortest_distances_A": {"Si–Si": {"here": 2.3, "in_the_bulk": 2.66}, "Si–Co": {"here": 2.17, "in_the_bulk": 2.3}, "Co–Co": {"here": 2.48, "in_the_bulk": 3.76}}, "roomiest_hole's_distance_to_its_atoms_A": {"here": 2.47, "in_the_bulk": 2.3}}, "structure": {"repeat_in_the_plane_A": [[15.9466, 0.0, 0.0], [7.9733, 14.3125, 0.0]], "lower_crystal": {"fills_the_heights_below_A": -0.123, "vectors_A": [[-5.3155, 0.0, 0.0], [-2.6578, -14.3125, 0.0], [-2.6578, -5.9224, 0.4935]], "atoms_A": [["Co", -9.302, -8.884, 0.74], ["Si", -10.631, -7.156, 0.0], ["Si", -13.289, -3.702, -1.481]]}, "atoms_between_A": [["Si", 7.944, 7.144, -0.059], ["Si", 5.299, 7.151, -0.056], ["Si", 10.614, 7.163, -0.009], ["Si", 13.306, 7.149, 0.009], ["Si", 18.621, 7.161, 0.056], ["Si", 15.975, 7.168, 0.059], ["Co", 17.269, 11.357, 0.234], ["Co", 6.628, 11.339, 0.241], ["Co", 11.977, 11.378, 0.303], ["Si", 13.275, 1.218, 0.468], ["Si", 15.975, 1.236, 0.475], ["Si", 7.992, 1.223, 0.506], ["Si", 10.622, 1.223, 0.506], ["Si", 2.66, 1.24, 0.52], ["Si", 5.295, 1.248, 0.529], ["Co", 9.254, 5.399, 0.687], ["Co", 14.645, 5.426, 0.75], ["Co", 4.007, 5.421, 0.757], ["Si", 21.242, 9.618, 0.973], ["Si", 18.583, 9.614, 0.981], ["Si", 7.967, 9.633, 0.991], ["Si", 10.619, 9.642, 0.991], ["Si", 13.312, 9.65, 1.018], ["Si", 15.975, 9.623, 1.051], ["Co", 19.933, 13.8, 1.23], ["Co", 9.288, 13.806, 1.234], ["Co", 14.595, 13.822, 1.258], ["Si", 13.318, 3.657, 1.402], ["Si", 10.615, 3.672, 1.416], ["Si", 7.957, 3.676, 1.495], ["Si", 5.321, 3.685, 1.497], ["Si", 2.649, 3.713, 1.501], ["Si", 15.983, 3.706, 1.506], ["Co", 6.607, 7.875, 1.667], ["Co", 11.995, 7.914, 1.725], ["Co", 17.297, 7.881, 1.818], ["Si", 15.932, 12.088, 1.96], ["Si", 18.609, 12.07, 1.962], ["Si", 7.949, 12.085, 1.98], ["Si", 21.245, 12.056, 1.984], ["Si", 10.629, 12.102, 2.003], ["Si", 13.288, 12.092, 2.044], ["Co", 14.636, 1.944, 2.176], ["Co", 9.316, 1.97, 2.298], ["Si", 10.676, 6.144, 2.306], ["Co", 3.949, 1.993, 2.307], ["Si", 7.875, 6.11, 2.36], ["Si", 13.325, 6.184, 2.458], ["Si", 5.313, 6.144, 2.485], ["Si", 15.95, 6.164, 2.496], ["Si", 18.648, 6.148, 2.505], ["Co", 19.902, 10.312, 2.718], ["Co", 9.303, 10.399, 2.767], ["Co", 14.636, 10.348, 2.782], ["Si", 2.629, 0.229, 2.953], ["Si", 15.926, 0.2, 2.954], ["Si", 13.297, 0.227, 2.959], ["Si", 10.68, 0.249, 2.978], ["Si", 7.935, 0.262, 2.981], ["Si", 5.299, 0.24, 2.996], ["Co", 11.996, 4.412, 3.083], ["Co", 6.605, 4.395, 3.297], ["Co", 17.328, 4.441, 3.314], ["Si", 7.931, 8.655, 3.354], ["Si", 10.651, 8.684, 3.395], ["Si", 5.295, 8.569, 3.427], ["Si", 13.29, 8.631, 3.485], ["Si", 15.978, 8.616, 3.527], ["Si", 18.621, 8.586, 3.539], ["Co", 17.271, 12.832, 3.676], ["Co", 22.562, 12.784, 3.741], ["Co", 11.918, 12.825, 3.785], ["Si", 13.312, 2.696, 3.864], ["Si", 15.945, 2.676, 3.886], ["Co", 9.269, 6.919, 3.914], ["Si", 8.031, 2.753, 3.956], ["Si", 5.25, 2.729, 3.979], ["Si", 10.692, 2.723, 3.979], ["Si", 2.657, 2.713, 4.078], ["Co", 4.036, 6.797, 4.286], ["Co", 14.618, 6.869, 4.338], ["Si", 18.576, 11.059, 4.419], ["Si", 21.258, 11.005, 4.436], ["Si", 15.959, 11.138, 4.446], ["Si", 13.266, 11.099, 4.468], ["Si", 7.962, 11.081, 4.487], ["Si", 10.581, 11.086, 4.575], ["Si", 10.606, 5.219, 4.611], ["Co", 1.309, 0.923, 4.696], ["Co", 12.056, 1.01, 4.787], ["Co", 6.572, 1.097, 4.788], ["Si", 8.061, 5.174, 4.825], ["Si", 13.186, 5.123, 4.856], ["Si", 15.914, 5.119, 4.86], ["Si", 5.359, 5.108, 5.096], ["Si", 18.583, 5.158, 5.12], ["Co", 6.643, 9.262, 5.145], ["Co", 11.955, 9.351, 5.278], ["Si", 18.662, 13.521, 5.325], ["Si", 15.884, 13.605, 5.337], ["Co", 17.338, 9.313, 5.371], ["Si", 7.907, 13.496, 5.463], ["Si", 13.21, 13.624, 5.475], ["Si", 10.591, 13.488, 5.475], ["Si", 21.271, 13.528, 5.476], ["Si", 10.576, 7.606, 5.609], ["Co", 14.622, 3.415, 5.656], ["Si", 8.017, 7.559, 5.714], ["Si", 13.106, 7.46, 5.874], ["Co", 9.606, 3.688, 5.906], ["Si", 18.89, 7.664, 5.958], ["Si", 5.459, 7.515, 6.029], ["Si", 15.612, 7.868, 6.046], ["Co", 19.919, 11.707, 6.173], ["Co", 14.554, 11.931, 6.176], ["Si", 15.808, 1.627, 6.24], ["Si", 8.085, 1.924, 6.256], ["Co", 3.762, 3.581, 6.327], ["Si", 10.671, 1.659, 6.404], ["Si", 2.526, 1.595, 6.415], ["Si", 5.162, 1.707, 6.429], ["Co", 9.195, 11.8, 6.457], ["Co", 11.562, 5.797, 6.52], ["Si", 13.28, 1.677, 6.661], ["Si", 15.78, 10.148, 6.706], ["Si", 8.079, 9.856, 6.722], ["Co", 6.938, 5.804, 6.769], ["Co", 9.24, 0.008, 6.954], ["Si", 21.378, 10.001, 6.957], ["Si", 13.247, 10.098, 6.988], ["Si", 10.631, 9.92, 7.05], ["Si", 18.681, 9.969, 7.135], ["Si", 13.173, 4.172, 7.142], ["Si", 15.724, 4.604, 7.257], ["Si", 9.163, 5.604, 7.291], ["Si", 5.909, 3.908, 7.348], ["Co", 3.936, 0.057, 7.398], ["Co", 22.589, 14.277, 7.401], ["Co", 9.465, 7.962, 7.474], ["Si", 18.405, 12.56, 7.571], ["Co", 17.888, 5.216, 7.584], ["Si", 17.258, 7.389, 7.64], ["Si", 21.364, 12.354, 7.67], ["Si", 13.149, 12.467, 7.769], ["Co", 12.113, 8.114, 7.779], ["Si", 9.764, 13.5, 7.825], ["Co", 20.137, 8.287, 7.827], ["Co", 8.053, 3.613, 7.879], ["Si", 15.578, 13.292, 8.059], ["Si", 10.355, 3.319, 8.262], ["Si", 2.292, 3.091, 8.328], ["Co", 7.132, 11.035, 8.411], ["Si", 16.419, 1.016, 8.451], ["Si", 4.02, 4.957, 8.502], ["Si", 5.917, 6.921, 8.512], ["Co", 15.033, 11.153, 8.545], ["Si", 8.672, 1.459, 8.552], ["Si", 12.136, 5.617, 8.667], ["Co", 4.543, 2.657, 8.667], ["Si", 14.04, 7.219, 8.716], ["Co", 10.888, 1.1, 8.767], ["Si", 9.671, 11.263, 8.846], ["Si", 7.968, 8.955, 8.935], ["Co", 12.662, 2.931, 8.947], ["Co", 12.097, 10.762, 8.984], ["Co", 14.34, 4.949, 9.008], ["Si", 15.743, 9.058, 9.042], ["Si", 17.338, 11.051, 9.1], ["Co", 8.069, 6.751, 9.129], ["Si", 13.236, 0.743, 9.171], ["Co", 17.958, 8.813, 9.259], ["Si", 11.442, 12.966, 9.339], ["Si", 5.154, 0.601, 9.379], ["Si", 19.478, 13.301, 9.467], ["Si", 6.76, 2.652, 9.541], ["Si", 16.609, 4.664, 9.638], ["Si", 14.853, 2.832, 9.717], ["Si", 10.294, 6.819, 9.725], ["Co", 21.722, 12.892, 9.745], ["Si", 18.308, 6.556, 9.788], ["Si", 8.63, 4.654, 9.826], ["Co", 7.316, 0.387, 9.941], ["Si", 12.254, 8.622, 10.032], ["Si", 20.127, 8.599, 10.034], ["Co", 17.002, 2.384, 10.068], ["Co", 10.895, 4.519, 10.189], ["Co", 4.555, 6.293, 10.225], ["Si", 6.067, 10.67, 10.284], ["Si", 13.967, 10.508, 10.383], ["Si", 7.863, 12.607, 10.431], ["Si", 15.751, 12.504, 10.453], ["Co", 8.416, 10.418, 10.577], ["Si", 9.568, 0.226, 10.578], ["Si", 3.333, 2.143, 10.642], ["Si", 1.594, 0.252, 10.665], ["Co", 14.444, 8.306, 10.682], ["Si", 11.239, 2.239, 10.742], ["Si", 5.041, 4.094, 10.777], ["Co", 18.013, 12.296, 10.917], ["Si", 13.061, 4.252, 10.92], ["Si", 6.807, 6.111, 10.938], ["Si", 14.831, 6.094, 11.035], ["Co", 11.752, 14.207, 11.105], ["Si", 8.626, 8.09, 11.155], ["Si", 16.696, 8.1, 11.187], ["Co", 13.483, 1.993, 11.227], ["Si", 10.525, 10.095, 11.294], ["Si", 18.436, 10.06, 11.296], ["Co", 7.239, 3.876, 11.417], ["Si", 20.254, 12.081, 11.493], ["Co", 17.054, 5.849, 11.518], ["Si", 12.269, 12.033, 11.582], ["Co", 10.854, 7.888, 11.664], ["Si", 21.953, 14.091, 11.694], ["Si", 13.984, 14.018, 11.737], ["Co", 20.695, 9.82, 11.794], ["Si", 7.745, 1.676, 11.86], ["Si", 15.708, 1.706, 11.902], ["Si", 9.515, 3.699, 11.99], ["Si", 17.499, 3.633, 11.994], ["Si", 3.324, 5.618, 12.116], ["Co", 14.434, 11.789, 12.144], ["Si", 11.279, 5.669, 12.185], ["Si", 5.083, 7.552, 12.214], ["Co", 8.24, 13.803, 12.282], ["Si", 13.06, 7.596, 12.361], ["Si", 6.965, 9.605, 12.431], ["Co", 9.958, 1.477, 12.432], ["Co", 3.769, 3.392, 12.504], ["Si", 14.906, 9.56, 12.563], ["Si", 8.687, 11.552, 12.642], ["Si", 16.675, 11.562, 12.685], ["Co", 13.504, 5.396, 12.784], ["Co", 7.297, 7.37, 12.815], ["Si", 18.406, 13.555, 12.845], ["Si", 10.445, 13.532, 12.904], ["Si", 12.188, 1.203, 12.991], ["Si", 4.226, 1.181, 12.997], ["Co", 17.134, 9.336, 13.038], ["Si", 13.957, 3.172, 13.176], ["Co", 10.907, 11.292, 13.182], ["Si", 5.969, 3.162, 13.193], ["Si", 7.73, 5.147, 13.297], ["Si", 15.742, 5.146, 13.304], ["Co", 20.63, 13.286, 13.377], ["Si", 17.528, 7.094, 13.443], ["Si", 9.528, 7.132, 13.444], ["Si", 19.348, 9.09, 13.59], ["Co", 6.436, 0.951, 13.592], ["Si", 11.308, 9.06, 13.638], ["Co", 16.186, 2.931, 13.735], ["Si", 21.073, 11.048, 13.771], ["Si", 13.104, 11.052, 13.872], ["Co", 9.944, 4.914, 13.888], ["Si", 22.835, 13.021, 13.96], ["Co", 3.8, 6.857, 13.981], ["Si", 14.876, 13.043, 14.015], ["Si", 0.711, 0.724, 14.171], ["Si", 8.653, 0.705, 14.175], ["Co", 13.529, 8.832, 14.23], ["Si", 2.468, 2.683, 14.307], ["Si", 10.413, 2.692, 14.329], ["Co", 7.346, 10.795, 14.332], ["Si", 4.226, 4.633, 14.428], ["Si", 12.164, 4.646, 14.486], ["Co", 17.096, 12.798, 14.56], ["Si", 6.006, 6.618, 14.6], ["Si", 13.983, 6.624, 14.659], ["Co", 2.921, 0.462, 14.754], ["Si", 7.77, 8.573, 14.759], ["Si", 15.778, 8.592, 14.782], ["Co", 12.632, 2.422, 14.887], ["Si", 9.563, 10.549, 14.924], ["Si", 17.548, 10.565, 14.948], ["Co", 6.436, 4.411, 15.062], ["Si", 19.312, 12.527, 15.105], ["Si", 11.332, 12.532, 15.115], ["Co", 16.214, 6.376, 15.185], ["Si", 13.081, 0.203, 15.28], ["Si", 5.125, 0.206, 15.331], ["Co", 9.973, 8.326, 15.362], ["Si", 14.849, 2.18, 15.45], ["Si", 6.873, 2.189, 15.488], ["Co", 19.762, 10.299, 15.496], ["Si", 16.656, 4.162, 15.609], ["Si", 8.65, 4.168, 15.657], ["Co", 13.545, 12.295, 15.735], ["Si", 18.435, 6.129, 15.754], ["Si", 10.413, 6.116, 15.809]], "upper_crystal": {"fills_the_heights_above_A": 15.822, "vectors_A": [[-15.9466, 0.0, 0.0], [-7.9733, -14.3125, 0.0], [-6.2015, 1.9741, 0.1645]], "atoms_A": [["Co", 1.136, -8.93, 17.509], ["Si", -1.079, -8.683, 16.933], ["Si", -5.509, -8.19, 15.781]]}}, "notes_on_the_results": {"doubts": ["Moments lower the cell by 0.02 eV in r²SCAN (with up to 0.5 μB). Not every method gains by them, so they may be a functional's error. The energy takes that state, unrelaxed, but the structure and the resistance are those of the higher state without spin.", "In PBEsol: a crystal's potential in the slab strays from its bulk's by over 0.15 eV somewhere, so the slab may be too short."]}, "run_times": ["r²SCAN relaxation of the bulk, in our DFT code (3 atoms): 9 s on 16 vCPUs (AMD EPYC).", "search for the boundary's low forms, on the learned potentials PET-MAD-XS and PET-MAD, 5 runs: 13,438 to 17,559 s each on 32 vCPUs (AMD EPYC).", "anneals by molecular dynamics, and relaxations with a learned potential, and not DFT, 3 runs (570 to 585 atoms): 812 to 984 s each on one shared H100.", "r²SCAN relaxation of a form of the boundary, in our DFT code, 33 runs (570 to 585 atoms): 360 to 1,782 s each on 32 vCPUs (AMD EPYC, AMD EPYC 9755, Intel Xeon).", "r²SCAN single points of the grains' perfect crystals, in our DFT code (3 atoms): 13 s on 16 vCPUs (AMD EPYC 9755).", "r²SCAN single point of the bicrystal, in our DFT code, 2 runs (570 to 585 atoms): 162 to 324 s each on one H100.", "r²SCAN single points of the grains' perfect crystals, in our DFT code (3 atoms): 17 s on one H100.", "PBEsol relaxation of the bulk, in our DFT code (3 atoms): 7 s on 16 vCPUs (AMD EPYC).", "PBEsol single point of the bicrystal, in our DFT code (570 atoms): 56 s on one H100.", "PBEsol single points of the grains' perfect crystals, in our DFT code (3 atoms): 11 s on one H100.", "RPBE relaxation of the bulk, in our DFT code (3 atoms): 10 s on 16 vCPUs (AMD EPYC).", "RPBE single point of the bicrystal, in our DFT code (570 atoms): 62 s on one H100.", "RPBE single points of the grains' perfect crystals, in our DFT code (3 atoms): 11 s on one H100.", "r²SCAN transmission in our DFT code, 2 runs (835 to 842 atoms): 1,862 to 1,873 s each on one H100.", "PBEsol transmission in our DFT code (835 atoms): 1,113 s on one H100.", "LAK transmission in our DFT code (835 atoms): 3,616 s on one H100."]}